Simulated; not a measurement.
{"subject": "A step of wet etching: the Si–Ge bond of Si(GeH₃)₂(OH)–GeH₃, attacked in water by water, helped by H₃PO₄, with 3 further water molecules", "context": "The cluster is a free molecule that stands for one site of SiGe, with no lattice to hold it. The etchant is met in hot phosphoric acid. Clusters and etchants are crossed systematically, so this needn't be a workable etch, and one step's rate isn't a film's etch rate.", "cluster_smiles": "O[Si:1]([GeH3])([GeH3])[GeH3:2]", "etchant_smiles": "[OH2:3].OP(O)(O)=O", "numbered_atoms": "1 is the centre, 2 leaves it, and 3 or an atom like it attacks. Protons on N, O, S and halogens are free to move, so the names are of the starting forms.", "total_charge": 0, "method": {"search": "A learned potential (OrbMol-v2), with a correction for the solvent that we fitted to DFT, searched at random for the complexes, intermediates and saddles, with protons passing directly or by way of the other molecules. It kept only paths on which the named etchant breaks the named bond, though a water may bind the centre too, and which leave the cluster's other bonds whole. So an attack by another of the molecules, on another bond or on a capping group may be faster. Most of that search ran on a quicker network that we taught to copy the potential, which then refined the lowest. All structures are closed shells, so no path by way of radicals, or of the solid's own electrons and holes, was searched.", "structures_and_vibrations": "B3LYP-D4 in PySCF, in a C-PCM continuum of water with SMD's radii (but at least 2 Å for metals), then converged the lowest candidates, followed each saddle downhill to both its ends by relaxations in short steps, and gave the vibrations, by differences of its forces. Its basis is def2-SVP on H to F, and def2-TZVP on heavier atoms without the main groups' f functions, with diffuse functions on N, chalcogens and halogens. Every structure, vibration and energy here is from DFT or beyond. ", "energies": "Final energies are single points by PySCF, in the def2-TZVPD basis with density fitting, in SMD's continuum of water at 25 °C, with SMD18's radii for Br and I and at least 2 Å for each metal. Elements past Kr have def2's scalar-relativistic core potentials, and there is no other relativity, no spin–orbit coupling and no counterpoise correction. The second continuum is C-PCM, with 1.2 times the van der Waals radii (1.32 Å for H, and at least 2.4 Å for metals) and no surface tensions. The values in a vacuum are on the same structures. There most ions with two or more negative charges don't bind their last electrons, which only the basis holds in. CCSD(T) is a composite estimate of its basis limit in a vacuum, with ωB97M-V's solvation energy added: Hartree–Fock in quadruple zeta, MP2's correlation extrapolated from triple and quadruple zeta (both by PySCF), and Psi4's DLPNO-CCSD(T) less its local MP2 in triple zeta, with its normal cut-offs, but for a tight one on pairs and looser ones on triples. The bases are jun-cc-pV(n+d)Z for H, B to F and Al to Cl, cc-pwCVnZ for the d block, and aug-cc-pwCVnZ less its highest diffuse shell for the heavier p block, with core potentials from Cu on. The d block's outer cores and the heavier p block's d shells are correlated, and other cores are frozen. On 14 small reactions of ours, the local approximation was 0.014 eV (0.6% of their mean size) from canonical CCSD(T) on average, and at most 0.04 eV (3%), and bound every complex a little too weakly.", "charges_and_bond_orders": "Charges, Wiberg's bond orders (both in intrinsic atomic orbitals) and frontier levels are ωB97M-V's in SMD. Atoms are numbered by their lines in that point's own structure, and angles are in degrees.", "free_energies": "A free energy adds to each method's energy the zero-point and thermal terms of a rigid rotor and harmonic oscillator, with Grimme's free-rotor entropy for soft modes, at 1 mol/L. Each state is the lowest arrangement that was found for it, with no symmetry number or entropy of conformers, so values are for one bond. Changes of conformer and of hydrogen bonds, the moves of protons away from an intermediate's centre or within the reactants' and products' complexes, and a metal's uptake of water are all taken to be fast.", "barriers_and_rates": "The barrier is the largest rise in free energy along the path, from the separate reactants, their complex, or any intermediate that is reached before that rise's top. B3LYP-D4, with estimated thermal terms, judges which minima off the path are so reached. But where such a minimum seemed deep enough to raise the barrier, and its way in lay within about 30 kJ/mol of that top, ωB97M-V at 25 °C settles it for all methods. Every method's barrier is along the path that is lowest by ωB97M-V, which needn't be its own lowest. Rates are Eyring's, with no tunnelling or recrossing. The continuum is that of pure water at 25 °C at every temperature, which is a rough stand-in for a hot or concentrated bath, and its own entropy is counted in the energy. Bringing molecules together costs a gas's entropy here, so a barrier from the separate reactants probably grows too fast with temperature, by roughly 15 kJ/mol in 100 K, and these rates give no reliable activation energy."}, "known_errors": "These calculations missed their check against measurements, in every method. On 31 measured rates of molecules in water, ωB97M-V's barriers are 13 kJ/mol (17%) off on average, which is over a hundredfold in rate. It orders 49 of 53 clearly different pairs of molecules' rates rightly, but its differences are about as far off as the measured ones are large. Against 19 etch rates of Si, Ge and their compounds, each taken as one site's barrier, it's 27 kJ/mol (30%) off, and orders only 16 of 21 clear pairs rightly, so it doesn't predict selectivities. Its 22 activation energies are 30 kJ/mol (51%) too low on average. No molecule tested an oxidation, fluoride's attack on Si, or any bond of Si or Ge but Si–O, and nothing tested HfO₂, ZrO₂, a low-k film or any III–V compound but AlN. For bonds of Ge, ωB97M-V rightly makes SiGe slower than Si in TMAH, but with a barrier 40 kJ/mol (46%) too high. That of Ge in H₂O₂ is 57 (83%) too high, which wrongly makes it slower than Si there, though it really etches far faster. Water's own path also runs in such a bath, so a barrier above water's doesn't mean that this etchant slows the step. In our own tests, three new searches in place of the one, with an earlier and less thorough way of following them up, moved 102 barriers by 4 kJ/mol (6%) on average, 13 of them by over 10, and by at most 26. Converging and vibrating the structures again in a triple-zeta basis on every atom moved 21 smaller cases' barriers by 1.2 kJ/mol (1.4%) on average, and by at most 4. The forces leave out the grid's response. Adding it, on a finer grid, moved 34 structures' free energies by 0.3 kJ/mol on average (0.4% of a typical barrier), and by at most 3.", "separate_reactants": {"about": "The zero of every level is the cluster alone at 1 mol/L, and the etchant together with its waters at 1 mol/L, each in the continuum.", "cluster": {"centre": "Si2", "centre's_charge": 0.64, "centre's_neighbours": [{"atoms": "Si2–Ge5", "group": "GeH₃, which leaves", "length_ang": 2.399, "bond_order": 0.94, "charge": 0.19}, {"atoms": "Si2–O1", "group": "OH", "length_ang": 1.68, "bond_order": 0.74, "charge": -0.9, "hydrogen_bonds_accepted": 0, "angle_from_the_leaving_atom": 111}, {"atoms": "Si2–Ge3", "group": "GeH₃", "length_ang": 2.399, "bond_order": 0.94, "charge": 0.19, "angle_from_the_leaving_atom": 109}, {"atoms": "Si2–Ge4", "group": "GeH₃", "length_ang": 2.391, "bond_order": 0.97, "charge": 0.22, "angle_from_the_leaving_atom": 110}], "highest_filled_eV": -9.041, "lowest_empty_eV": 0.87}, "etchant_with_its_waters": {"molecules": "H₃PO₄ + 4 H₂O", "highest_filled_eV": -11.133}}, "mechanism": "direct: no adduct of the new group was found to lie on the path", "lowest_path_found": [{"point": "the reactants' complex", "molecules": "Ge₃SiH₁₀O + H₃PO₄ + 4 H₂O", "free_energy_at_25_C_kJ_per_mol": {"ωB97M-V": 10.2, "PBE0-D3(BJ)": 1.9, "r²SCAN-D4": 3.1, "LC-ωPBE-D3(BJ)": 7.0, "ωB97M-V in C-PCM": 17.4}, "energy_without_thermal_terms_by_ωB97M-V_kJ_per_mol": -53.3, "centre": "Si2", "centre's_charge": 0.62, "centre's_neighbours": [{"atoms": "Si2–Ge5", "group": "GeH₃, which leaves", "length_ang": 2.404, "bond_order": 0.94, "charge": 0.19}, {"atoms": "Si2–O1", "group": "OH", "length_ang": 1.674, "bond_order": 0.75, "charge": -0.89, "hydrogen_bonds_accepted": 1, "angle_from_the_leaving_atom": 111}, {"atoms": "Si2–Ge3", "group": "GeH₃", "length_ang": 2.392, "bond_order": 0.97, "charge": 0.22, "angle_from_the_leaving_atom": 108}, {"atoms": "Si2–Ge4", "group": "GeH₃", "length_ang": 2.404, "bond_order": 0.95, "charge": 0.2, "angle_from_the_leaving_atom": 111}]}, {"point": "saddle 1", "what": "Between the two ends of its descents, Si2–O14 forms, Si2–Ge5 breaks and H34 moves from O14 to O12.", "unstable_mode_per_cm": "32i", "that_mode_mostly_changes": ["Si2–Ge5"], "free_energy_at_25_C_kJ_per_mol": {"ωB97M-V": 96.5, "PBE0-D3(BJ)": 96.4, "r²SCAN-D4": 94.4, "LC-ωPBE-D3(BJ)": 111.1, "ωB97M-V in C-PCM": 104.2}, "energy_without_thermal_terms_by_ωB97M-V_kJ_per_mol": 33.2, "centre": "Si2", "centre's_charge": 1.06, "centre's_neighbours": [{"atoms": "Si2–Ge5", "group": "GeH₃, which leaves", "length_ang": 3.385, "bond_order": 0.16, "charge": -0.34}, {"atoms": "Si2–O1", "group": "OH", "length_ang": 1.688, "bond_order": 0.67, "charge": -0.84, "hydrogen_bonds_accepted": 1, "angle_from_the_leaving_atom": 75}, {"atoms": "Si2–Ge3", "group": "GeH₃", "length_ang": 2.393, "bond_order": 0.93, "charge": 0.19, "angle_from_the_leaving_atom": 77}, {"atoms": "Si2–Ge4", "group": "GeH₃", "length_ang": 2.392, "bond_order": 0.93, "charge": 0.19, "angle_from_the_leaving_atom": 80}, {"atoms": "Si2–O14", "group": "OH", "length_ang": 1.705, "bond_order": 0.67, "charge": -0.84, "hydrogen_bonds_accepted": 1, "angle_from_the_leaving_atom": 172}], "other_changing_bonds": [{"atoms": "O12–H34", "length_ang": 1.032, "bond_order": 0.64}, {"atoms": "O14–H34", "length_ang": 1.517, "bond_order": 0.18}]}, {"point": "intermediate 1", "what": "an intermediate with the bond broken and a new group on the centre", "molecules": "Ge₂SiH₈O₂ + H₃PO₄ + GeH₃⁻ + H₃O⁺ + 2 H₂O", "free_energy_at_25_C_kJ_per_mol": {"ωB97M-V": 82.3, "PBE0-D3(BJ)": 79.3, "r²SCAN-D4": 74.2, "LC-ωPBE-D3(BJ)": 96.1, "ωB97M-V in C-PCM": 89.5}, "energy_without_thermal_terms_by_ωB97M-V_kJ_per_mol": 24.5, "centre": "Si2", "centre's_charge": 1.08, "centre's_neighbours": [{"atoms": "Si2–Ge5", "group": "GeH₃, which leaves", "length_ang": 4.244, "bond_order": 0, "charge": -0.33}, {"atoms": "Si2–O1", "group": "OH", "length_ang": 1.666, "bond_order": 0.74, "charge": -0.86, "hydrogen_bonds_accepted": 1, "angle_from_the_leaving_atom": 43}, {"atoms": "Si2–Ge3", "group": "GeH₃", "length_ang": 2.392, "bond_order": 0.94, "charge": 0.19, "angle_from_the_leaving_atom": 72}, {"atoms": "Si2–Ge4", "group": "GeH₃", "length_ang": 2.392, "bond_order": 0.94, "charge": 0.19, "angle_from_the_leaving_atom": 142}, {"atoms": "Si2–O6", "group": "OH", "length_ang": 1.677, "bond_order": 0.72, "charge": -0.86, "hydrogen_bonds_accepted": 1, "angle_from_the_leaving_atom": 104}], "imaginary_modes_counted_as_real_per_cm": ["15i"]}, {"point": "saddle 2", "what": "Between the two ends of its descents, H15 moves from O1 to Ge5 and H28 moves from O9 to O1.", "unstable_mode_per_cm": "1283i", "that_mode_mostly_changes": ["O1–H15", "Ge5–H15"], "free_energy_at_25_C_kJ_per_mol": {"ωB97M-V": 84.6, "PBE0-D3(BJ)": 75.6, "r²SCAN-D4": 64.3, "LC-ωPBE-D3(BJ)": 91.1, "ωB97M-V in C-PCM": 90.1}, "energy_without_thermal_terms_by_ωB97M-V_kJ_per_mol": 40.4, "centre": "Si2", "centre's_charge": 1.09, "centre's_neighbours": [{"atoms": "Si2–Ge5", "group": "GeH₃, which leaves", "length_ang": 4.159, "bond_order": 0, "charge": -0.11}, {"atoms": "Si2–O1", "group": "OH", "length_ang": 1.641, "bond_order": 0.81, "charge": -0.91, "hydrogen_bonds_accepted": 1, "angle_from_the_leaving_atom": 40}, {"atoms": "Si2–Ge3", "group": "GeH₃", "length_ang": 2.395, "bond_order": 0.93, "charge": 0.17, "angle_from_the_leaving_atom": 74}, {"atoms": "Si2–Ge4", "group": "GeH₃", "length_ang": 2.396, "bond_order": 0.93, "charge": 0.17, "angle_from_the_leaving_atom": 142}, {"atoms": "Si2–O6", "group": "OH", "length_ang": 1.685, "bond_order": 0.7, "charge": -0.86, "hydrogen_bonds_accepted": 1, "angle_from_the_leaving_atom": 106}], "other_changing_bonds": [{"atoms": "O1–H15", "length_ang": 1.232, "bond_order": 0.39}, {"atoms": "O1–H28", "length_ang": 1.404, "bond_order": 0.26}, {"atoms": "Ge5–H15", "length_ang": 1.861, "bond_order": 0.53}, {"atoms": "O9–H28", "length_ang": 1.07, "bond_order": 0.57}], "other_imaginary_modes_counted_as_real_per_cm": ["11i"]}, {"point": "the products' complex", "molecules": "Ge₂SiH₈O₂ + H₃PO₄ + GeH₄ + 3 H₂O", "free_energy_at_25_C_kJ_per_mol": {"ωB97M-V": -51.0, "PBE0-D3(BJ)": -38.4, "r²SCAN-D4": -51.0, "LC-ωPBE-D3(BJ)": -46.5, "ωB97M-V in C-PCM": -49.0}, "energy_without_thermal_terms_by_ωB97M-V_kJ_per_mol": -104.6, "centre": "Si2", "centre's_charge": 1.1, "centre's_neighbours": [{"atoms": "Si2–Ge5", "group": "GeH₄, which leaves", "length_ang": 5.941, "bond_order": 0, "charge": 0.39}, {"atoms": "Si2–O1", "group": "OH", "length_ang": 1.672, "bond_order": 0.73, "charge": -0.87, "hydrogen_bonds_accepted": 1}, {"atoms": "Si2–Ge3", "group": "GeH₃", "length_ang": 2.398, "bond_order": 0.92, "charge": 0.17}, {"atoms": "Si2–Ge4", "group": "GeH₃", "length_ang": 2.387, "bond_order": 0.95, "charge": 0.2}, {"atoms": "Si2–O12", "group": "OH", "length_ang": 1.66, "bond_order": 0.76, "charge": -0.89, "hydrogen_bonds_accepted": 1}]}], "barrier": {"at_25_C_kJ_per_mol": {"ωB97M-V": 96.5, "PBE0-D3(BJ)": 96.4, "r²SCAN-D4": 94.4, "LC-ωPBE-D3(BJ)": 111.1, "ωB97M-V in C-PCM": 104.2}, "range_over_the_methods_kJ_per_mol": 16.7, "that_range_as_percent_of_ωB97M-V's_barrier": 17, "by_ωB97M-V_it_runs": "from the separate reactants to saddle 1", "its_parts_by_ωB97M-V_kJ_per_mol": {"energy_in_a_vacuum": 27.1, "the_continuum": 6.1, "zero_point_energy": 1.5, "thermal_enthalpy": -3.5, "minus_T_times_entropy": 65.3}, "the_same_rise_by_the_structures'_B3LYP-D4_kJ_per_mol": 103.7}, "rates": [{"celsius": 25, "barrier_by_ωB97M-V_kJ_per_mol": 96.5, "log10_of_the_rate_per_second_with_1_mol_per_L_of_etchant": {"ωB97M-V": -4.1, "PBE0-D3(BJ)": -4.1, "r²SCAN-D4": -3.8, "LC-ωPBE-D3(BJ)": -6.7, "ωB97M-V in C-PCM": -5.5}, "log10_of_the_dilute_rate_constant_from_the_separate_reactants_by_ωB97M-V_L_per_mol_s": -4.1}, {"celsius": 80, "barrier_by_ωB97M-V_kJ_per_mol": 108.9, "log10_of_the_rate_per_second_with_1_mol_per_L_of_etchant": {"ωB97M-V": -3.2, "PBE0-D3(BJ)": -3.2, "r²SCAN-D4": -2.9, "LC-ωPBE-D3(BJ)": -5.4, "ωB97M-V in C-PCM": -4.4}}, {"celsius": 160, "barrier_by_ωB97M-V_kJ_per_mol": 127.1, "log10_of_the_rate_per_second_with_1_mol_per_L_of_etchant": {"ωB97M-V": -2.4, "PBE0-D3(BJ)": -2.4, "r²SCAN-D4": -2.1, "LC-ωPBE-D3(BJ)": -4.1, "ωB97M-V in C-PCM": -3.3}}], "another_path": {"mechanism": "associative: the centre takes a new group, and the bond breaks afterwards", "points": ["the reactants' complex", {"point": "saddle 3", "what": "Between the two ends of its descents, Si2–O6 forms and H25 moves from O6 to O12.", "unstable_mode_per_cm": "364i", "that_mode_mostly_changes": ["O6–H25", "O12–H25"], "free_energy_at_25_C_kJ_per_mol": {"ωB97M-V": 88.4, "PBE0-D3(BJ)": 81.3, "r²SCAN-D4": 76.5, "LC-ωPBE-D3(BJ)": 88.0, "ωB97M-V in C-PCM": 94.5}, "energy_without_thermal_terms_by_ωB97M-V_kJ_per_mol": 31.5, "centre": "Si2", "centre's_charge": 0.77, "centre's_neighbours": [{"atoms": "Si2–Ge5", "group": "GeH₃, which leaves", "length_ang": 2.52, "bond_order": 0.78, "charge": 0.02}, {"atoms": "Si2–O1", "group": "OH", "length_ang": 1.718, "bond_order": 0.66, "charge": -0.84, "hydrogen_bonds_accepted": 1, "angle_from_the_leaving_atom": 93}, {"atoms": "Si2–Ge3", "group": "GeH₃", "length_ang": 2.404, "bond_order": 0.93, "charge": 0.18, "angle_from_the_leaving_atom": 94}, {"atoms": "Si2–Ge4", "group": "GeH₃", "length_ang": 2.404, "bond_order": 0.92, "charge": 0.18, "angle_from_the_leaving_atom": 94}, {"atoms": "Si2–O6", "group": "OH", "length_ang": 1.989, "bond_order": 0.33, "charge": -0.77, "hydrogen_bonds_accepted": 2, "angle_from_the_leaving_atom": 175}], "other_changing_bonds": [{"atoms": "O6–H25", "length_ang": 1.3, "bond_order": 0.35}, {"atoms": "O12–H25", "length_ang": 1.137, "bond_order": 0.49}]}, {"point": "intermediate 2", "what": "an adduct", "molecules": "Ge₃SiH₁₁O₂⁻ + H₃PO₄ + H₃O⁺ + 2 H₂O", "free_energy_at_25_C_kJ_per_mol": {"ωB97M-V": 88.4, "PBE0-D3(BJ)": 77.5, "r²SCAN-D4": 71.0, "LC-ωPBE-D3(BJ)": 87.1, "ωB97M-V in C-PCM": 92.5}, "energy_without_thermal_terms_by_ωB97M-V_kJ_per_mol": 30.2, "centre": "Si2", "centre's_charge": 0.82, "centre's_neighbours": [{"atoms": "Si2–Ge5", "group": "GeH₃, which leaves", "length_ang": 2.554, "bond_order": 0.74, "charge": -0.01}, {"atoms": "Si2–O1", "group": "OH", "length_ang": 1.882, "bond_order": 0.41, "charge": -0.81, "hydrogen_bonds_accepted": 2, "angle_from_the_leaving_atom": 174}, {"atoms": "Si2–Ge3", "group": "GeH₃", "length_ang": 2.409, "bond_order": 0.91, "charge": 0.16, "angle_from_the_leaving_atom": 91}, {"atoms": "Si2–Ge4", "group": "GeH₃", "length_ang": 2.409, "bond_order": 0.91, "charge": 0.16, "angle_from_the_leaving_atom": 92}, {"atoms": "Si2–O12", "group": "OH", "length_ang": 1.724, "bond_order": 0.64, "charge": -0.83, "hydrogen_bonds_accepted": 1, "angle_from_the_leaving_atom": 91}]}, {"point": "saddle 4", "what": "Between the two ends of its descents, Si2–Ge5 breaks.", "unstable_mode_per_cm": "40i", "that_mode_mostly_changes": ["Si2–Ge5"], "free_energy_at_25_C_kJ_per_mol": {"ωB97M-V": 101.7, "PBE0-D3(BJ)": 101.3, "r²SCAN-D4": 97.3, "LC-ωPBE-D3(BJ)": 115.3, "ωB97M-V in C-PCM": 108.1}, "energy_without_thermal_terms_by_ωB97M-V_kJ_per_mol": 47.8, "centre": "Si2", "centre's_charge": 1.07, "centre's_neighbours": [{"atoms": "Si2–Ge5", "group": "GeH₃, which leaves", "length_ang": 3.516, "bond_order": 0.13, "charge": -0.38}, {"atoms": "Si2–O1", "group": "OH", "length_ang": 1.71, "bond_order": 0.65, "charge": -0.83, "hydrogen_bonds_accepted": 2, "angle_from_the_leaving_atom": 166}, {"atoms": "Si2–Ge3", "group": "GeH₃", "length_ang": 2.396, "bond_order": 0.92, "charge": 0.18, "angle_from_the_leaving_atom": 77}, {"atoms": "Si2–Ge4", "group": "GeH₃", "length_ang": 2.396, "bond_order": 0.93, "charge": 0.19, "angle_from_the_leaving_atom": 81}, {"atoms": "Si2–O12", "group": "OH", "length_ang": 1.677, "bond_order": 0.7, "charge": -0.85, "hydrogen_bonds_accepted": 1, "angle_from_the_leaving_atom": 71}], "other_imaginary_modes_counted_as_real_per_cm": ["25i"]}, "intermediate 1", "saddle 2", "the products' complex"], "barrier_at_25_C_kJ_per_mol": {"ωB97M-V": 101.7, "PBE0-D3(BJ)": 101.3, "r²SCAN-D4": 97.3, "LC-ωPBE-D3(BJ)": 115.3, "ωB97M-V in C-PCM": 108.1}}, "net_reaction": {"about": "That bond's reaction with the neutral reagent, between separate molecules in the continuum with no explicit water, each at 1 mol/L but for water, which is pure. Against eight measured equilibria, ωB97M-V's net reactions are 28 kJ/mol (109%) too favourable for the four in which HF replaces a borate's OH, and 6 (47%) off on average for the rest.", "smiles": "O + O[Si]([GeH3])([GeH3])[GeH3] >> O[Si](O)([GeH3])[GeH3] + [GeH4]", "free_energy_at_25_C_kJ_per_mol": {"ωB97M-V": -86.4, "PBE0-D3(BJ)": -68.1, "r²SCAN-D4": -81.2, "LC-ωPBE-D3(BJ)": -76.7, "CCSD(T)": -80.2, "ωB97M-V in C-PCM": -90.4}, "energy_without_thermal_terms_by_ωB97M-V_kJ_per_mol": -68.3}, "starts_in_the_search": 9721, "series": ["Si–GeH₃, with OH or GeH₃ on the centre, in which what changes is the number of GeH₃ groups on the centre", "Si(OH)–GeH₃, with SiH₃ or GeH₃ on the centre, in which what changes is the number of GeH₃ groups on the centre", "M(OH) with three M′H₃ groups, one of which leaves, in which what changes is the elements M and M′", "Si(GeH₃)₂(OH)–GeH₃ with each etchant"], "structures_ang": {"the separate cluster": ["O -1.601 1.310 -0.637", "Si -0.357 0.302 -0.127", "Ge -1.096 -1.977 -0.010", "Ge 0.245 1.088 2.049", "Ge 1.526 0.444 -1.608", "H -1.980 1.153 -1.516", "H -2.286 -2.132 0.962", "H -1.546 -2.491 -1.396", "H 0.051 -2.884 0.485", "H -0.954 1.015 3.019", "H 0.738 2.549 1.998", "H 1.381 0.213 2.617", "H 2.654 -0.492 -1.122", "H 1.140 0.020 -3.042", "H 2.087 1.881 -1.673"], "the reactants' complex": ["O 1.877 -0.103 -0.394", "Si 1.386 1.344 -1.077", "Ge 3.320 2.223 -2.177", "Ge 0.635 2.882 0.612", "Ge -0.318 0.986 -2.734", "O -2.613 0.530 0.579", "O 0.095 -3.445 -0.301", "P -0.630 -2.399 0.600", "O -1.671 -1.689 -0.337", "O 0.278 -1.409 1.268", "O -1.391 -3.313 1.617", "O -2.472 -2.017 3.572", "O 1.754 -2.371 -1.949", "O -1.144 0.277 2.864", "H 1.278 -0.538 0.277", "H 3.839 1.248 -3.256", "H 4.468 2.482 -1.176", "H 2.972 3.559 -2.866", "H 1.157 4.304 0.309", "H 1.175 2.462 1.996", "H -0.902 2.963 0.698", "H -0.078 -0.346 -3.481", "H -0.270 2.125 -3.778", "H -1.747 0.955 -2.155", "H -2.275 1.262 0.037", "H -2.044 -0.798 0.006", "H 0.746 -3.048 -0.990", "H -0.667 0.963 3.354", "H -2.142 0.614 1.444", "H -2.079 -1.116 3.469", "H -3.428 -1.897 3.455", "H -1.849 -2.820 2.389", "H 1.292 -2.112 -2.763", "H 1.918 -1.520 -1.474", "H -0.467 -0.241 2.364"], "saddle 1": ["O 1.459 0.219 -0.587", "Si 1.230 -1.450 -0.480", "Ge -0.662 -2.236 0.756", "Ge 3.282 -2.625 -0.119", "Ge 1.934 -0.475 2.685", "O -1.402 4.281 0.514", "O -1.860 0.774 -0.306", "P -1.637 1.602 -1.616", "O -2.341 2.992 -1.519", "O -0.106 1.927 -1.716", "O -2.188 0.839 -2.778", "O -1.617 -1.569 -3.018", "O -0.983 1.875 1.892", "O 0.748 -1.757 -2.086", "H 1.758 0.592 0.264", "H -1.216 -1.222 1.770", "H -1.814 -2.648 -0.193", "H -0.225 -3.497 1.533", "H 4.460 -1.650 0.085", "H 3.174 -3.531 1.123", "H 3.628 -3.527 -1.333", "H 1.196 0.894 3.111", "H 1.253 -1.343 3.836", "H 3.270 -0.150 3.497", "H -2.048 4.826 0.991", "H -1.194 3.531 1.118", "H -1.495 1.166 0.554", "H -2.013 3.570 -0.739", "H 0.520 1.241 -1.306", "H -2.199 -2.086 -2.430", "H -1.888 -0.548 -2.923", "H -0.140 1.517 2.246", "H -1.625 1.760 2.612", "H -0.659 -1.664 -2.645", "H 1.399 -1.626 -2.795"], "intermediate 1": ["O -0.106 0.030 -1.487", "Si 0.824 1.274 -0.883", "Ge -0.450 3.295 -0.765", "Ge 2.808 1.332 -2.218", "Ge -3.296 0.264 -1.021", "O 1.265 0.924 0.697", "O 0.009 -4.565 0.096", "P 0.279 -3.022 0.296", "O 0.514 -2.434 -1.133", "O 1.654 -3.087 1.037", "O -0.808 -2.330 1.046", "O -0.475 -0.135 2.303", "O 3.191 -0.976 0.832", "O -2.615 1.247 2.457", "H -1.126 0.098 -1.366", "H -1.272 3.503 -2.051", "H 0.507 4.496 -0.602", "H -1.407 3.278 0.442", "H 3.775 2.428 -1.724", "H 3.541 -0.026 -2.141", "H 2.465 1.614 -3.694", "H -4.384 0.709 -2.099", "H -3.818 1.291 0.099", "H -4.130 -0.976 -0.461", "H 2.014 0.282 0.810", "H 0.186 0.363 1.716", "H -0.877 -4.786 -0.240", "H 0.258 -1.455 -1.277", "H 2.253 -2.277 0.957", "H -0.648 -1.023 1.820", "H -1.350 0.406 2.352", "H 3.691 -0.958 -0.003", "H 3.855 -0.900 1.537", "H -3.251 0.859 3.079", "H -3.077 1.256 1.589"], "saddle 2": ["O -0.155 0.022 -1.419", "Si 0.798 1.238 -0.866", "Ge -0.437 3.285 -0.739", "Ge 2.778 1.345 -2.211", "Ge -3.221 0.184 -1.043", "O 1.282 0.927 0.718", "O -0.051 -4.533 0.070", "P 0.240 -2.992 0.293", "O 0.439 -2.359 -1.109", "O 1.632 -3.094 1.005", "O -0.820 -2.325 1.107", "O -0.452 -0.124 2.324", "O 3.203 -0.997 0.806", "O -2.592 1.281 2.463", "H -1.377 0.102 -1.277", "H -1.265 3.519 -2.020", "H 0.527 4.481 -0.576", "H -1.402 3.294 0.465", "H 3.731 2.467 -1.747", "H 3.556 0.010 -2.137", "H 2.428 1.603 -3.692", "H -4.160 0.546 -2.256", "H -3.765 1.249 -0.001", "H -3.962 -1.097 -0.497", "H 2.029 0.283 0.820", "H 0.214 0.365 1.729", "H -0.949 -4.736 -0.246", "H 0.177 -1.330 -1.238", "H 2.239 -2.293 0.923", "H -0.637 -1.017 1.849", "H -1.319 0.424 2.367", "H 3.691 -0.968 -0.036", "H 3.878 -0.943 1.502", "H -3.237 0.893 3.077", "H -3.042 1.288 1.594"], "the products' complex": ["O 0.883 0.447 -0.755", "Si 0.334 2.001 -0.473", "Ge -0.528 2.856 -2.541", "Ge 2.145 3.214 0.498", "Ge 2.164 -3.603 -1.210", "O -0.684 -1.120 -2.181", "O 0.875 -1.305 1.166", "P -0.519 -1.948 1.482", "O -1.487 -1.838 0.351", "O -0.221 -3.447 1.898", "O -1.021 -1.372 2.837", "O -0.870 1.980 0.670", "O -0.522 1.090 3.204", "O -2.951 0.461 0.068", "H 0.352 -0.103 -1.408", "H -1.647 1.936 -3.079", "H 0.578 2.938 -3.614", "H -1.118 4.269 -2.352", "H 1.708 4.649 0.857", "H 3.327 3.301 -0.487", "H 2.633 2.517 1.786", "H 2.888 -3.812 0.131", "H 0.663 -3.885 -1.030", "H 2.739 -4.576 -2.256", "H -0.838 -0.366 3.006", "H -1.399 -0.595 -2.573", "H 0.901 -0.607 0.431", "H 2.367 -2.157 -1.688", "H -0.632 1.502 2.308", "H -1.708 1.473 0.449", "H -0.007 -4.033 1.150", "H -1.054 -1.472 -1.337", "H -1.173 1.528 3.774", "H -3.668 0.489 0.719", "H -2.511 -0.413 0.199"], "saddle 3": ["O -1.066 -0.466 -0.146", "Si -0.300 0.345 -1.452", "Ge 1.827 -0.431 -2.260", "Ge -1.128 2.486 -2.164", "Ge -1.601 -0.925 -3.197", "O 0.670 1.223 0.046", "O 2.016 -0.298 1.706", "P 0.961 -0.913 2.705", "O 1.747 -1.908 3.604", "O -0.014 -1.793 1.835", "O 0.255 0.119 3.518", "O -0.601 2.081 1.935", "O -3.134 1.865 1.239", "O 3.016 -3.836 2.458", "H -1.833 -0.997 -0.408", "H 3.014 0.513 -1.946", "H 1.818 -0.670 -3.788", "H 2.154 -1.792 -1.597", "H -0.332 3.708 -1.643", "H -1.185 2.588 -3.706", "H -2.587 2.664 -1.665", "H -1.312 -2.459 -3.261", "H -1.293 -0.433 -4.643", "H -3.159 -0.856 -3.103", "H -0.029 1.733 1.016", "H 1.263 1.916 -0.286", "H 1.585 0.300 1.007", "H 2.244 -2.665 3.131", "H -0.427 -1.289 1.058", "H -1.582 2.001 1.724", "H -0.376 1.393 2.630", "H -3.708 2.549 1.618", "H -3.157 2.026 0.280", "H 3.787 -3.507 1.968", "H 2.465 -4.272 1.787"], "intermediate 2": ["O 0.689 0.852 0.621", "Si 0.208 1.056 -1.188", "Ge -1.800 2.253 -0.603", "Ge 2.210 2.324 -1.619", "Ge -0.427 1.068 -3.662", "O -3.637 -1.517 -0.013", "O -0.941 -0.410 2.024", "P -0.808 -1.961 2.018", "O -2.267 -2.531 1.960", "O -0.035 -2.371 0.718", "O -0.127 -2.536 3.224", "O 0.212 -0.667 -1.165", "O 2.291 -1.884 3.438", "O 2.811 -0.608 1.362", "H 0.840 1.711 1.045", "H -3.016 1.288 -0.631", "H -2.136 3.372 -1.617", "H -1.800 2.897 0.807", "H 2.768 3.094 -0.394", "H 3.338 1.366 -2.081", "H 2.020 3.354 -2.758", "H 0.604 0.439 -4.659", "H -1.761 0.344 -4.051", "H -0.628 2.509 -4.226", "H -3.354 -0.598 -0.166", "H 3.013 -1.228 0.644", "H -0.243 0.144 1.457", "H -2.820 -2.156 1.195", "H 2.511 -1.329 2.551", "H -0.029 -1.093 -1.999", "H 0.046 -1.676 -0.030", "H -3.443 -1.976 -0.847", "H 2.403 -1.290 4.202", "H 1.282 -2.168 3.394", "H 2.026 -0.074 1.047"], "saddle 4": ["O 0.754 1.029 0.982", "Si 0.304 1.257 -0.653", "Ge -1.862 2.282 -0.654", "Ge 2.061 2.465 -1.745", "Ge -0.751 0.864 -3.984", "O -3.437 -1.718 -0.210", "O -0.939 -0.651 2.130", "P -0.684 -2.188 1.921", "O -2.101 -2.807 1.717", "O 0.176 -2.354 0.623", "O -0.013 -2.866 3.072", "O 0.265 -0.376 -1.034", "O 2.332 -2.122 3.567", "O 2.900 -0.610 1.648", "H 0.870 1.829 1.521", "H -2.971 1.217 -0.788", "H -2.016 3.284 -1.813", "H -2.100 3.042 0.674", "H 2.969 3.142 -0.691", "H 2.935 1.515 -2.589", "H 1.489 3.563 -2.660", "H -0.316 0.019 -5.269", "H -2.315 0.834 -4.307", "H -0.488 2.290 -4.646", "H -3.192 -0.780 -0.289", "H 2.155 -0.012 1.405", "H -0.243 -0.011 1.796", "H -2.642 -2.392 0.957", "H 2.581 -1.455 2.787", "H -0.035 -0.468 -1.970", "H 0.165 -1.607 -0.062", "H -3.198 -2.108 -1.067", "H 2.343 -1.626 4.405", "H 1.350 -2.449 3.397", "H 3.656 -0.030 1.828"]}, "run_times": ["search by a learned potential (OrbMol-v2) plus a model of solvation (35 atoms): 1,011 s on 32 vCPUs (AMD EPYC).", "convergence of saddles, with the descents to their ends, by B3LYP-D4 in C-PCM water, in PySCF, 6 runs (35 atoms): 1,587 to 7,129 s each on 16 vCPUs (AMD EPYC, Intel Xeon).", "relaxation of the lowest candidates by B3LYP-D4 in C-PCM water, in PySCF, 6 runs (35 atoms): 185 to 1,727 s each on 16 vCPUs (AMD EPYC, Intel Xeon).", "vibrations by B3LYP-D4 in C-PCM water, in PySCF, 18 runs (35 atoms): 962 to 2,072 s each on 32 vCPUs (AMD EPYC, Intel Xeon).", "def2-TZVPD single points in PySCF, in four functionals in SMD water, and in ωB97M-V also in C-PCM and a vacuum, 10 runs (35 atoms): 1,347 to 2,316 s each on 8 vCPUs (AMD EPYC, Intel Xeon).", "search by a learned potential (OrbMol-v2) plus a model of solvation, 3 runs (13 to 20 atoms): 23 to 636 s each on 16 vCPUs (AMD EPYC, Intel Xeon).", "relaxation of the lowest candidates by B3LYP-D4 in C-PCM water, in PySCF, 2 runs (15 to 20 atoms): 36 to 182 s each on 8 vCPUs (AMD EPYC).", "vibrations by B3LYP-D4 in C-PCM water, in PySCF, 3 runs (13 to 20 atoms): 135 to 343 s each on 16 vCPUs (AMD EPYC, Intel Xeon).", "search by a learned potential (OrbMol-v2) plus a model of solvation, 2 runs (3 to 5 atoms): 10 to 15 s each on 4 vCPUs (AMD EPYC).", "relaxation of the lowest candidates by B3LYP-D4 in C-PCM water, in PySCF, 3 runs (3 to 13 atoms): 17 to 197 s each on 4 vCPUs (AMD EPYC).", "vibrations by B3LYP-D4 in C-PCM water, in PySCF, 2 runs (3 to 5 atoms): 7 to 17 s each on 4 vCPUs (AMD EPYC).", "def2-TZVPD single points in PySCF, in four functionals in SMD water, and in ωB97M-V also in C-PCM and a vacuum, 5 runs (3 to 20 atoms): 18 to 464 s each on 4 vCPUs (AMD EPYC, Intel Xeon)."]}